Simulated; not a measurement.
{"formula": "CrNiPt14", "space_group": "P4/mmm", "property": "magnetic ground state among collinear orders", "method": {"name": "r²SCAN", "program": "dft", "known_error": "On metals of V to Ni other than oxides and halides in our tests, it told rightly whether a magnet has a net moment or is an antiferromagnet in 82 of 96, made strong magnets' net moments 14% too large on average, and gave moments to 13 of 22 that have no magnetic order. Its competing phases and elements may have used any of our builds. Put on one zero, their energies agreed within 0.13 meV per atom in nine of ten, but about one magnetic run in fifty ended in another state."}, "notes": ["The moments are spins alone, and a site's is that within a sphere whose radius is about 0.4 of its atom's shortest bond.", "A label such as Pt4 counts that element's sites, in the structure's order.", "The values with spin–orbit coupling rest on a further run, with no atom moved and the spins started along c. All the others leave it out.", "r²SCAN puts the magnetic metals Cr, Fe and Co too low in energy beside many of their compounds, so one that has been made can seem unstable, most of all where that element is among its competing phases.", "Plain r²SCAN's moments in the antiferromagnetic metals that we tested were about right where the measured ones are large, but 1 to 2 μB too high where those are about 2 μB or less. Plain r²SCAN also gives moments, small or large, to many metals that have no magnetic order."], "caution": "Some of these results are doubtful; see the notes after them.", "structure": {"cell": {"a": 5.517, "c": 7.846}, "sites": [["Cr", "1a", 0, 0, 0], ["Ni", "1c", 0.5, 0.5, 0], ["Pt", "1b", 0, 0, 0.5], ["Pt", "1d", 0.5, 0.5, 0.5], ["Pt", "2e", 0, 0.5, 0.5], ["Pt", "2f", 0, 0.5, 0], ["Pt", "8r", 0.2503, 0.2503, 0.2414]], "relaxed_in": "r²SCAN", "starting_structure": "a calculated one from the Alexandria database"}, "values": {"magnetic_order": "antiferromagnetic", "kind_of_order_is_decided_in_this_method": true, "net_moment_μB_per_formula_unit": 0.0, "site_moments_μB": {"Cr": [2.95, -2.95], "Ni": [1.13, -1.13], "Pt4": [0.13, -0.13], "Pt5": [0.08, -0.08]}, "with_spin_orbit": {"sizes_of_spin_moments_μB": {"Cr": 2.98, "Ni": 1.07}}, "without_it_on_the_same_k_points": {"sizes_of_spin_moments_μB": {"Cr": 2.97, "Ni": 1.13}}, "list_of_orders": [{"order": "the ground state's order (spins opposed in none of the Cr–Ni pairs at 3.90 Å, none of the Cr–Cr pairs at 5.52 Å and all at 7.85 Å)", "energy_meV_per_magnetic_atom": -16.4}, {"order": "parallel spins", "energy_meV_per_magnetic_atom": 0}, {"order": "spins opposed in half of the Cr–Ni pairs at 3.90 Å, half of the Cr–Cr pairs at 5.52 Å and none at 7.85 Å", "energy_meV_per_magnetic_atom": 8.1}, {"order": "spins opposed in all of the Cr–Ni pairs at 3.90 Å, none of the Cr–Cr pairs at 5.52 Å and all at 7.85 Å", "energy_meV_per_magnetic_atom": 11.6}, {"order": "Cr opposed to Ni (spins opposed in all of the Cr–Ni pairs at 3.90 Å, none of the Cr–Cr pairs at 5.52 Å and none at 7.85 Å)", "energy_meV_per_magnetic_atom": 26}]}, "ground_state": {"method": "r²SCAN", "program": "dft", "energy_above_hull_meV_per_atom": 10}, "notes_on_the_results": {"notes": ["By their coarse meshes of k-points, the list's energies can be several meV off.", "Spins are parallel out to 7.80 Å, and opposed in all of the Cr–Cr pairs at 7.85 Å and in all of the Ni–Ni pairs at 7.85 Å. The spins form alternating (001) layers, 7.8 Å apart.", "This is the lowest state found from nine collinear starts. The list's distances and energies, per Cr or Ni atom, are from rougher runs with fewer k-points, on the structure relaxed from parallel spins. With the full k-points, and relaxed only where that promised a gain, this state lies 12.5 meV per Cr or Ni atom below parallel spins. Relaxing this order promised next to no gain, so its structure is the one to which the parallel start relaxed. The list leaves out further states, from +13.8 up."]}}